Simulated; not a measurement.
{"formula": "C26H10F8", "space_group": "P-1", "property": "orbital make-up of the electronic states", "method": {"name": "r²SCAN+rVV10, with Löwdin's projections of the states", "program": "our DFT code", "known_error": "In our tests on 61 crystals, our DFT code and VASP agreed within 0.05 eV on a centre and 1 point on a share nine times in ten, but another choice of orbitals often changes a share by 10 to 60% of itself, and typically moves a centre by 0.1 eV, or by 0.3 for an early metal's d and 0.7 for a metal's p."}, "notes": ["Our DFT code projects the states on free atoms' orbitals, made orthogonal by Löwdin's method, and our own script averages over energy, so counts and shares are approximate.", "A shell's centre is the mean energy of the middle 80% of its filled states, over all its element's atoms, and its marks are the means around their 10% and 90% points. Its count includes its share of the bonds, so a formally empty shell has one too.", "Energies are from the valence-band top, and states are counted down to −12 eV. A shell may have gaps between its marks, so its centre is a mean and needn't be a level. Weight in a distant band can pull a mark far out, and the centre too.", "The shares of the highest filled and the lowest empty state are means over any states that are degenerate with them. Those within 0.3 eV can differ, since a flatter band nearby can outweigh that state.", "The rest of the states lies in shells that aren't named, such as most elements' outer s, or in no orbital, as between the atoms.", "The remaining notes are on the crystal's structure and ground state.", "In a crystal of molecules, the gap in r²SCAN+rVV10 was typically 35 to 45% narrower than by G₀W₀ in our tests."], "caution": "Some of these results are doubtful; see the notes after them.", "values": {"filled_shells": {"C 2p": {"electrons_per_atom": 2.6, "centre_eV": -5.37, "lower_mark_eV": -10.0, "upper_mark_eV": -1.3}, "H 1s": {"electrons_per_atom": 0.7, "centre_eV": -6.02, "lower_mark_eV": -10.1, "upper_mark_eV": -3.3}, "F 2p": {"electrons_per_atom": 5.1, "centre_eV": -6.86, "lower_mark_eV": -9.8, "upper_mark_eV": -4.0}}, "shares_within_0.3_eV_of_the_valence_band_top_percent": {"C 2p": 94, "F 2p": 5, "the rest": 1}, "shares_within_0.3_eV_of_the_conduction_band_bottom_percent": {"C 2p": 96, "F 2p": 1, "the rest": 3}, "shares_of_the_highest_filled_state_percent": {"C 2p": 98, "F 2p": 1, "the rest": 1}, "shares_of_the_lowest_empty_state_percent": {"C 2p": 97, "the rest": 3}}, "structure": {"cell": {"a": 6.583, "b": 8.88, "c": 9.266, "alpha": 107.41, "beta": 104.52, "gamma": 108.72}, "sites": [["C", "2i", 0.0089, 0.06, 0.4617], ["C", "2i", 0.0715, 0.0072, 0.7105], ["C", "2i", 0.1066, 0.2397, 0.5627], ["C", "2i", 0.1674, 0.1831, 0.8045], ["C", "2i", 0.1853, 0.2997, 0.7296], ["C", "2i", 0.2758, 0.6954, 0.1603], ["C", "2i", 0.2785, 0.7964, 0.0708], ["C", "2i", 0.3629, 0.7738, 0.3317], ["C", "2i", 0.3622, 0.6744, 0.4277], ["C", "2i", 0.3689, 0.977, 0.1496], ["C", "2i", 0.4472, 0.7533, 0.5941], ["C", "2i", 0.4556, 0.9589, 0.4134], ["C", "2i", 0.4588, 0.0612, 0.3208], ["H", "2i", 0.2071, 0.5544, 0.0981], ["H", "2i", 0.2096, 0.7338, 0.9382], ["H", "2i", 0.2912, 0.5333, 0.3646], ["H", "2i", 0.3696, 0.0547, 0.079], ["H", "2i", 0.4444, 0.6761, 0.6655], ["F", "2i", 0.0547, 0.9001, 0.7864], ["F", "2i", 0.1266, 0.3571, 0.4986], ["F", "2i", 0.2442, 0.2459, 0.9671], ["F", "2i", 0.2808, 0.4703, 0.8233]], "relaxed_in": "r²SCAN+rVV10", "starting_structure": "a measured one from the Crystallography Open Database"}, "ground_state": {"method": "r²SCAN+rVV10", "program": "our DFT code", "energy_above_hull_meV_per_atom": 293, "magnetic_order": "none"}, "notes_on_the_results": {"notes": ["What a shell has below the lowest energy that is counted, as in the 2s bands of N, O and F, is left out, so its count can be short. That limit may run through a band here, so the marks and centres of H 1s may depend on it.", "The remaining notes are on the crystal's structure and ground state.", "Its volume ends 5% smaller than in the measured structure from which it began. The calculation leaves out thermal and zero-point expansion."]}, "run_times": {"this_property": ["Our DFT code, r²SCAN+rVV10 single point with density of states (44 atoms, 60 k-points, 560-point k-mesh for the density of states): 2.5 min on 16 vCPUs (Intel Xeon)."]}}